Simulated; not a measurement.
{"formula": "Zn4TeSe2S", "space_group": "I-42m", "property": "phonon spectrum", "method": {"name": "harmonic phonons by finite displacements in r²SCAN", "program": "The DFT code for the forces and phonopy 4.13 for the interpolation, with our own scripts for the force constants and sums", "known_error": "In our tests of r²SCAN on insulators without moments, the highest optical frequency at Γ, without any longitudinal shift, was typically 1.3% from the measured one (91 crystals) and the entropy at 298 K 1.2% (62), with nine in ten within about 6 and 4%, but one soft polar mode was 30% too low."}, "notes": ["The force constants are from frozen waves at 4 distinct wavevectors, on a superlattice that is at least 11 Å across.", "The LO–TO splitting is from Born charges and ε∞ found by perturbation theory with r²SCAN.", "The optical frequencies at Γ are without the shift of the longitudinal modes.", "The sums over the modes are given whether or not the crystal survives to each temperature, and leave out anharmonicity and thermal expansion.", "An instability between the calculated wavevectors could be missed, as could a weak one to a uniform strain.", "The Debye temperature is that of a Debye spectrum with the same mean frequency, and can lie far from the usual one, which rests on the sound waves.", "The dispersion's lines are in the reciprocal axes of the conventional cell, and run from Γ up to the wave that doubles the primitive cell. A point with * is interpolated, which is least sure for the lowest branches, and can make a real mode imaginary. At ζ = 0 the longitudinal modes have their shift for that direction.", "Wavevectors q are in the reciprocal axes of the conventional cell.", "The values leave out spin–orbit coupling.", "The remaining notes are on the crystal's structure and ground state.", "The gap in r²SCAN is typically 20 to 30% too narrow, by our tests.", "With spin–orbit coupling a gap in r²SCAN is usually too narrow, so it needn't be nearer the real one than the gap without."], "values": {"has_imaginary_modes": false, "highest_frequency_cm-1": 312, "optical_frequencies_at_gamma_cm-1": [71, 71, 88, 88, 94, 96, 174, 175, 175, 179, 182, 197, 198, 199, 199, 201, 201, 205, 290, 290, 291], "highest_longitudinal_frequency_at_gamma_cm-1": 312, "frequencies_at_zone_boundary_cm-1": {"q = (1/2, 1/2, 0)": [53, 55, 55, 55, 63, 65, 89, 90, 141, 145, 171, 172, 186, 188, 189, 198, 200, 204, 204, 205, 218, 288, 293, 295], "q = (1/2, 0, 1/2)": [57, 62, 71, 72, 74, 79, 94, 98, 117, 132, 161, 161, 183, 184, 190, 194, 198, 209, 209, 214, 222, 293, 295, 305], "q = (0, 0, 1)": [59, 59, 62, 62, 71, 71, 77, 77, 115, 121, 180, 180, 193, 196, 197, 197, 199, 199, 199, 204, 234, 288, 288, 310]}, "dispersion_cm-1": {"(ζ, 0, 0)": {"ζ = 0": [0, 0, 0, 71, 71, 88, 88, 94, 96, 174, 175, 177, 179, 182, 197, 198, 199, 201, 201, 205, 225, 290, 291, 309], "ζ = 1/4*": [34, 41, 56, 72, 76, 81, 86, 94, 95, 161, 165, 178, 182, 186, 191, 193, 198, 203, 207, 208, 225, 292, 292, 308], "ζ = 1/2*": [59, 61, 65, 69, 79, 86, 90, 96, 112, 144, 147, 175, 178, 185, 191, 192, 200, 209, 210, 211, 223, 293, 296, 303], "ζ = 3/4*": [60, 63, 68, 70, 72, 76, 80, 86, 122, 127, 160, 177, 183, 189, 193, 195, 201, 205, 210, 212, 225, 290, 295, 304], "ζ = 1": [59, 59, 62, 62, 71, 71, 77, 77, 115, 121, 180, 180, 193, 196, 197, 197, 199, 199, 199, 204, 234, 288, 288, 310]}, "(ζ, ζ, 0)": {"ζ = 0": [0, 0, 0, 71, 71, 88, 88, 94, 96, 174, 175, 177, 179, 182, 197, 198, 199, 201, 201, 205, 225, 290, 291, 309], "ζ = 1/8*": [22, 29, 44, 70, 76, 84, 85, 93, 95, 166, 170, 180, 181, 185, 193, 197, 199, 201, 203, 207, 225, 291, 292, 308], "ζ = 1/4*": [40, 56, 66, 67, 77, 83, 85, 86, 94, 162, 166, 175, 184, 184, 190, 199, 199, 201, 204, 208, 224, 291, 293, 304], "ζ = 3/8*": [53, 59, 59, 65, 67, 72, 80, 92, 118, 162, 167, 169, 185, 185, 191, 199, 201, 202, 205, 205, 221, 290, 293, 298], "ζ = 1/2": [53, 55, 55, 55, 63, 65, 89, 90, 141, 145, 171, 172, 186, 188, 189, 198, 200, 204, 204, 205, 218, 288, 293, 295]}, "(0, 0, ζ)": {"ζ = 0": [0, 0, 0, 71, 71, 88, 88, 94, 96, 174, 175, 175, 179, 184, 198, 199, 199, 201, 201, 205, 221, 290, 290, 312], "ζ = 1/4*": [18, 18, 31, 71, 71, 86, 86, 90, 93, 176, 176, 177, 177, 182, 199, 199, 199, 201, 201, 205, 224, 290, 290, 311], "ζ = 1/2*": [35, 35, 59, 70, 70, 82, 83, 83, 86, 161, 177, 177, 184, 188, 198, 198, 200, 200, 200, 205, 229, 289, 289, 311], "ζ = 3/4*": [49, 49, 67, 67, 72, 74, 79, 79, 94, 141, 179, 179, 190, 194, 198, 198, 199, 200, 200, 204, 233, 288, 288, 310], "ζ = 1": [59, 59, 62, 62, 71, 71, 77, 77, 115, 121, 180, 180, 193, 196, 197, 197, 199, 199, 199, 204, 234, 288, 288, 310]}}, "density_of_states": {"bin_width_cm-1": 20, "percent_of_modes": [0, 1, 7, 17, 10, 1, 2, 5, 7, 19, 15, 3, 0, 0, 10, 3]}, "mean_frequency_cm-1": 160, "mean_frequency_by_element_cm-1": {"Zn": 144, "Te": 123, "Se": 159, "S": 264}, "debye_temperature_of_the_mean_frequency_K": 307, "widest_gap_cm-1": 54, "branch_groups": [{"branches": 21, "range_cm-1": [0, 234], "kinetic_energy_percent": {"Zn": 55, "Se": 28, "Te": 14}}, {"branches": 3, "range_cm-1": [288, 312], "kinetic_energy_percent": {"S": 83, "Zn": 16}}], "zero_point_energy_meV_per_atom": 29.8, "vibrational_free_energy_meV_per_atom": {"50 K": 29, "100 K": 24, "200 K": 4, "298 K": -28, "600 K": -169, "1000 K": -414}, "vibrational_entropy_J_per_K_mol_atoms": {"50 K": 4.6, "100 K": 13.0, "200 K": 26.4, "298 K": 35.6, "600 K": 52.4, "1000 K": 65.1}, "isochoric_heat_capacity_J_per_K_mol_atoms": {"50 K": 8.1, "100 K": 16.2, "200 K": 22.0, "298 K": 23.5, "600 K": 24.6, "1000 K": 24.8}, "isochoric_specific_heat_at_298_K_J_per_g_K": 0.325, "mean_on_site_force_constant_N_per_m": {"Zn": 96, "Te": 140, "Se": 135, "S": 142}, "rms_displacement_along_one_axis_at_298_K_Å": {"Zn": 0.111, "Te": 0.095, "Se": 0.094, "S": 0.094}, "rms_displacement_along_one_axis_at_0_K_Å": {"Zn": 0.048, "Te": 0.038, "Se": 0.042, "S": 0.05}, "rms_displacement_by_axis_at_298_K_Å": {"Zn": {"c": 0.111, "perpendicular to c": 0.111}, "Te": {"c": 0.096, "perpendicular to c": 0.094}, "Se": {"c": 0.094, "perpendicular to c": 0.094}, "S": {"c": 0.093, "perpendicular to c": 0.095}}}, "structure": {"cell": {"a": 5.711, "c": 11.396}, "sites": [["Zn", "8i", 0.2302, 0.2302, 0.3737], ["Te", "2a", 0, 0, 0], ["Se", "4d", 0, 0.5, 0.25], ["S", "2b", 0, 0, 0.5]], "relaxed_in": "r²SCAN", "starting_structure": "a calculated one from the Alexandria database"}, "ground_state": {"method": "r²SCAN", "program": "dft", "energy_above_hull_meV_per_atom": 22, "magnetic_order": "none"}, "notes_on_the_results": {"notes": ["The zone's boundary is listed only where a wave doubles the cell. The softest mode there has 46% of its kinetic energy on Zn, 32% on Te and 23% on Se."]}, "run_times": {"this_property": ["r²SCAN single point, 11 runs (8 atoms, 128 k-points): 16 to 32 s each on 4 vCPUs (AMD EPYC), summing to 4.8 min.", "r²SCAN single point, 24 runs (16 atoms, 64 k-points): 15 to 33 s each on 16 vCPUs (AMD EPYC), summing to 7.6 min.", "r²SCAN DFPT permittivity and Born charges with their ground state (8 atoms, 75 k-points, 7×7×7 k-mesh for the density and further k-points of its own for the field's response): 89 s on 4 vCPUs (AMD EPYC).", "phonopy, phonon spectrum and thermal properties from given force constants (8 atoms): 4 s on 4 vCPUs (Intel Xeon).", "phonopy, phonon density of states from given force constants (8 atoms): 3 s on 4 vCPUs (Intel Xeon).", "phonopy, phonon dispersion from given force constants (8 atoms): 1 s on 4 vCPUs (Intel Xeon).", "Together these used 2.5 vCPU-hours."]}}